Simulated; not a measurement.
{"formula": "NiPtSe4", "space_group": "P2/m", "property": "electric field gradients and quadrupole couplings", "method": {"name": "r²SCAN+rVV10", "program": "our DFT code", "known_error": "In our tests on 74 crystals, none a known magnet or with a U, 83 quadrupole couplings lay typically 10% from the measured ones, but small ones can be far off, and in four salts with nearly degenerate d orbitals Fe's Mössbauer splittings were mostly 1.6 to 3 times too large."}, "notes": ["The gradients are for atoms at rest. Vzz is the tensor's principal value of largest size. A coupling is the size of eQVzz/h, for the isotope's tabulated quadrupole moment Q (Stone, IAEA, INDC(NDS)-0833, 2021). A site's number counts its element's sites in the structure's order.", "Spin–orbit coupling is left out, which can move the gradients at and beside Pt. In our tests it moved some heavy elements' by next to nothing, and Bi's in Bi₂Se₃ by over half.", "The gradient at Ni is less sure than the known error says. In our repeats of gradients over 0.3 × 10²¹ V/m² that passed our other checks, our DFT code's and VASP's sizes differed by over a quarter at 17 of 48 sites of Ni and 12 of 44 of Ir, against 4% of all others.", "The gradients are those of the magnetic state, whose order, uneven filling of the orbitals or slight distortion can give a site a gradient or an asymmetry that the structure's symmetry forbids. Where it makes a site's atoms differ, the largest is given. An NQR line leaves out the hyperfine field of that order, which would split it."], "caution": "Some of these results are doubtful; see the notes after them.", "structure": {"cell": {"a": 5.066, "b": 3.649, "c": 6.319, "beta": 90.2}, "sites": [["Ni", "1a", 0, 0, 0], ["Pt", "1f", 0, 0.5, 0.5], ["Se", "2m", 0.2576, 0, 0.6758], ["Se", "2n", 0.2402, 0.5, 0.1562]], "relaxed_in": "r²SCAN+rVV10", "starting_structure": "a calculated one from the Alexandria database"}, "values": {"sites": {"Ni": {"Vzz_1e21_V_per_m2": 0.87, "asymmetry": 0.9, "Vzz_axis": "at 72° to its shortest bond (to Se)", "isotope": "61Ni", "quadrupole_coupling_size_MHz": 3.4, "highest_NQR_line_MHz": 1.91}, "Pt": {"Vzz_1e21_V_per_m2": null}, "Se1": {"Vzz_1e21_V_per_m2": -5.07, "asymmetry": 0.28}, "Se2": {"Vzz_1e21_V_per_m2": -5.04, "asymmetry": 0.33}}}, "ground_state": {"method": "r²SCAN+rVV10", "program": "our DFT code", "energy_above_hull_meV_per_atom": 19, "magnetic_order": "ferromagnetic", "kind_of_order_is_decided_in_this_method": false}, "notes_on_the_results": {"notes": ["In 10²¹ V/m², Vzz comes out as +8.16 (asymmetry 0.09) at Pt. That isn't given as a value, since it's what is left of large parts that cancel, on which our codes have disagreed.", "At Ni, a coarser mesh of k-points changes the gradient by 9%.", "By Löwdin's projections, Ni's d orbitals hold 8.67 electrons, and dxy + dx²−y² − (dxz + dyz)/2 − dz² is −0.03, with z along the axis of Vzz. These counts move charge from anions to cations, so they compare only between sites with like neighbours, and to about 0.03 electron. A positive imbalance makes Vzz more positive, but uneven p orbitals, which aren't counted, often outweigh it.", "At Se1 and Se2, a coarser mesh of k-points may change the gradient by up to a quarter, or by 0.04 × 10²¹ V/m² where it is small.", "Where the asymmetry is near 1, Vzz's sign and axis say little.", "The remaining notes are on the crystal's structure and ground state.", "The magnetic order is undecided, since the lowest states are too close to rank with confidence. DFT often gives a metal weak moments that the real one lacks, so this one's may not be real."]}, "run_times": {"this_property": ["Our DFT code, r²SCAN+rVV10 single point with electric field gradients, 2 runs (6 atoms, spin-polarised): 97 s (1,512 k-points) and 3.0 min (3,168 k-points) on 16 vCPUs (AMD EPYC).", "Our DFT code, r²SCAN+rVV10 single point (6 atoms, 768 k-points, spin-polarised): 53 s on 16 vCPUs (AMD EPYC).", "Together these used 89 vCPU-minutes."]}}